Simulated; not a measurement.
{"film": "amorphous InGaZnO₄", "defect": "one added H", "series": "Added H atoms in amorphous InGaZnO₄, from site to site", "method": "Plane-wave PAW DFT in our DFT code, at the one k-point (¼, ¼, ¼) and at the film's own fixed lattice. r²SCAN found the structures, with the middle of a smooth cutoff at 330 eV in the searches and then at 540 eV. HSE06, DD-PBE0 and HISS are single points at those structures, at 510 eV. DD-PBE0 has 1/ε∞ = 0.276 of exact exchange, by the film's calculated ε∞, and HISS is a double range-separated hybrid. An even number of electrons was relaxed without spin, and then tested for a lower magnetic state in r²SCAN, but in the hybrids only at saddles with a narrow gap. \"HSE06, relaxed\" is no single point, but has each structure converged again in HSE06. At each charge DFT relaxed starting structures about the site, and for a full shell that stayed there a learned potential proposed more. The lowest form at the site was taken, which needn't be the lowest in the cell. Where hops were searched, it then settled, step by step, into any lower minimum that it reaches with its electrons kept, either over less than 0.2 eV or, if that minimum is no hop away, by a way no higher than its lowest hop. Values are for the settled form unless they say otherwise. H was searched throughout one sphere, of radius 3.5 Å about an O, so its forms lie at different places. At +1 it's a hydroxyl. At −1 it was searched as H⁻ on metal, and separately as a hydroxyl beside two electrons that metals trap within 4.2 Å of the H, and a level takes the lower of those in each method unless it says otherwise. That second search mostly began by drawing two metals together as the O between them made way. It had no learned potential, hops or settling, so how fast its form arises is unknown, and charge 0 wasn't started from it. A formation energy has the Fermi level at the conduction edge, counts O from ½O₂ and H from ½H₂ at rest, and has Kumagai and Oba's correction for a charge's images. A level (q/q′) is the Fermi level at which those charges tie. Levels are counted from the same method's conduction edge in the perfect cell, with its atoms at rest, so a negative one is in the gap and a positive one in the band. That edge is at Γ, from a 2×2×2 mesh. Electrons that spread over more than a quarter of the atoms are the band's, and give no value. Atoms' shares and charges, lengths and harmonic wavenumbers are r²SCAN's. A free energy adds the ideal gas and three modes for each atom that comes or goes, and no other change in the film's vibrations or edges. To see whether the glass itself had relaxed, each full shell's form was undone, with any missing O put back in the best of up to 25 holes. A form one hop away wasn't, and may include such a gain. It's the end of one of the lowest few hops, and others may end lower. In, Ga and Zn count as bonded to O within 2.65, 2.35 and 2.5 Å, and to H within 2.45, 2.2 and 2.25. A bond to O is broken or made if it passes that by 0.15 Å on both sides. Coordinates are in Å from the O, the vacant site, the H or the middle of two H.", "film's_making": "The film is modelled by 8 cubic, periodic and stoichiometric cells of 168 atoms, with no surface and no hydrogen of their own. A learned potential cooled each from a melt, at 10 K/ps from 1,900 to 700 K, at no pressure. r²SCAN relaxed the cells to zero pressure, though a cube keeps a shear stress of about 1 GPa, and aged them: it put a vacancy (neutral, and +2) or a proton at each O, or a hydride beside each metal atom, relaxed, undid that and relaxed again, and kept any form that was over 0.04 eV lower with no O–O or metal–metal bond. A wider search can still find lower ones. A sputtered or ALD film isn't made so, and its structure may differ.", "known_errors": "At 34 sites r²SCAN's search was repeated with twice the effort and another seed. Of their 60 forms, 49 kept their energy within 0.05 eV. Seven came out lower, by up to 0.4 eV (about 30% of r²SCAN's gap), and four higher, by up to 0.75. Forms in five compositions were relaxed again in cells eight times as large, in r²SCAN at the lower cutoff and with no new search. Some bare vacancies then gave their electrons to the band, and fell by 0.4 to 1.5 eV (30% of r²SCAN's gap or more), so the small cell can hold forms that a film wouldn't. They were all three neutral ones whose filled level lay within 0.3 eV of the conduction edge, three of 13 from there to 0.7, and seven of nine at +1 within 0.6, but none of 13 deeper forms. With electrons kept at the defect, 39 levels moved by 0.05 eV (root mean square; 4% of that gap), and 81 formation energies by 0.06, but 20 others, in which more than five atoms move over 0.5 Å, by 0.18 (15%). At the same structures, 16 r²SCAN levels differed in VASP by 0.04 eV, and 40 formation energies by 0.07 (root mean squares; 3 and 5% of the gap). From each method's conduction edge, 29 levels lay on average 0.57 eV higher in r²SCAN than in the RPA with G₀W₀'s edge, and 0.40 higher in HSE06 (19 and 14% of G₀W₀'s gap). DD-PBE0's and HISS's differed from the RPA's by 2 and 5% of it (root mean squares), though their gaps are 17% wider. Those tests were made before the hydroxyl was searched at −1. With about twice the starts its energy stayed within 0.05 eV at 17 of 24 sites, fell at six, by up to 0.3 eV (about 25% of r²SCAN's gap), and rose at one, by 0.4. A site then also starts from the whole cell's other minima, which lowered about one in eight, by a median of 0.3 eV and up to 1.2. Others may be missed by as much. In cells eight times as large, 20 forms with two electrons trapped beside one H were relaxed again too. Five of the nine whose filled level lay over r²SCAN's conduction edge or within 0.3 eV of it gave them to the band, but none of 11 deeper ones. With their electrons kept, their levels moved by 0.05 eV (root mean square; 3% of r²SCAN's gap). With the hydroxyl, 13 r²SCAN levels differed in VASP by 0.02 eV (2% of the gap), and 11 lay on average 0.57 eV over the RPA's, HSE06's 0.36 over, DD-PBE0's 0.04 under and HISS's 0.06 over (19, 12, 1 and 2% of G₀W₀'s gap). The correction for images puts its whole charge at the H, which by a model of two point charges lowers its level by about 0.02 eV.", "lab_check": "We found no measured thermodynamic level or formation energy of this defect in an amorphous film, so those and their trends with composition are unchecked. r²SCAN and HSE06 make H a shallow donor in crystalline ZnO, In₂O₃ and β-Ga₂O₃, as H or muonium is observed to be, while DD-PBE0 and HISS put its (+1/−1) level 0.3 eV under β-Ga₂O₃'s conduction edge. In dense amorphous InGaZnO₄ each method makes the lowest H⁺ stabler than the lowest H⁻ up to the conduction edge, in all eight cells, and in HSE06 no neutral atom was stable at any of 58 sites, as measured carriers and muons imply. A hydroxyl beside two trapped electrons, which was searched after that check, is stabler than the cell's lowest H⁺ at the edge in one of them in DD-PBE0 and HISS, and in none in r²SCAN or HSE06. With no bar set, H⁻'s filled level there (at the 50 or so sites where it stood out from the valence band) was on average 27% shallower in HSE06 than a measured state that grows with H but may be OH's, and 3 to 6% deeper in HISS and DD-PBE0. Five of hydrogen's harmonic wavenumbers in crystalline ZnO and In₂O₃ were 5.3% from measured ones in r²SCAN (root mean square, with the stretches' anharmonicity taken out), which just misses our bar of 5%. HSE06's gap of amorphous InGaZnO₄ is 21% under measured ones, and DD-PBE0's and HISS's are 8 to 9% over.", "cell": {"atoms": "In24 Ga24 Zn24 O96", "side_Å": 12.84, "film's_density_g/cm³": 5.84}, "site": "cell 5, site 102, an O that was chosen at random, apart from its cell's others", "cell's_gap_eV": {"r²SCAN": 1.36, "HSE06": 2.48, "DD-PBE0": 3.43, "HISS": 3.39, "HSE06, relaxed": 2.52}, "calculated_static_permittivity_in_the_correction": 13.1, "charges": [{"charge": "+1", "starting_structures": "59, of which 11 went to another place or bonding", "hydrogen_is": "a hydroxyl", "hydrogen": [{"nearest_O_Å": 0.995, "next_O_Å": 1.73, "between_those_O_Å": 2.7, "nearest_O's_metals": "Ga at 1.87 Å (5 O), In at 2.10 Å (6 O)", "Bader_charge_e": 0.62}], "from_the_chosen_site_Å": 3.43, "film's_change": {"furthest_move": "O by 0.58 Å", "move_over_0.5_Å": "1 O", "bonds_broken": "1 Zn–O"}, "atoms_within_3.5_Å_xyz": "H 0.00 0.00 0.00; O 0.97 0.02 0.23; O -1.63 -0.52 -0.28; Ga 1.65 -1.61 -0.41; O -0.24 1.77 -1.81; Ga -2.00 -0.74 1.48; In 1.18 0.93 2.11; O -0.95 0.49 2.40; O 0.92 -0.95 -2.27; Zn -2.01 0.90 -1.55; Ga 1.17 0.89 -2.55; In -1.14 -2.05 -1.78; O 0.37 -2.97 -0.52; Zn 0.31 3.03 -0.47; O -1.21 -2.46 1.80; O 1.75 2.66 0.89; O -1.29 3.10 0.67; O 2.29 -2.24 1.33", "H's_wavenumbers_cm⁻¹": [3120, 1237, 831], "formation_energy_eV": {"r²SCAN": -0.89, "HSE06": -0.73, "DD-PBE0": -0.35, "HISS": -0.46, "HSE06, relaxed": -0.69}, "of_which_the_images'_correction_in_r²SCAN_eV": 0.11, "to_add_for_a_free_energy_eV": {"for its H, against 0.05 bar of H₂": {"100 °C": 0.44}}}, {"charge": "0", "searched_without": "any start from the hydroxyl beside trapped electrons, which with one electron may be a form too, and the lowest", "starting_structures": "2, of which 1 trapped their charge elsewhere in the film and 1 gave electrons to the conduction band", "no_form": "r²SCAN found none here, and the hybrids weren't tried."}, {"charge": "−1", "searched_as": "H⁻ on metal", "starting_structures": "45, of which 8 went to another place or bonding and 9 gave electrons to the conduction band", "hydrogen_is": "H on metal", "hydrogen": [{"nearest_O_Å": 2.496, "its_metals": "Ga at 1.60 Å (3 O), Zn at 1.82 Å (4 O)", "Bader_charge_e": -0.41}], "from_the_chosen_site_Å": 3.17, "film's_change": {"furthest_move": "Zn by 1.78 Å", "move_over_0.5_Å": "2 Zn and 4 O", "bonds_broken": "1 In–O, 1 Ga–O and 4 Zn–O", "bonds_made": "2 In–O, 1 Ga–O and 5 Zn–O"}, "atoms_within_3.5_Å_xyz": "H 0.00 0.00 0.00; Ga 0.55 -1.18 -0.93; Zn -1.35 -0.74 0.96; O -2.22 -0.72 -0.89; O 2.34 -1.04 -0.53; O 0.28 -1.94 1.76; O 0.97 2.65 0.06; Zn 2.48 -0.37 1.37; O 0.12 -0.86 -2.73; O -2.07 0.58 2.19; O 0.13 -3.01 -0.68; Ga -0.66 2.94 -0.78; O 1.48 0.47 2.83; O -0.98 2.17 -2.41", "H's_wavenumbers_cm⁻¹": [1683, 1041, 756], "formation_energy_eV": {"r²SCAN": 1.49, "HSE06": 1.42, "DD-PBE0": 1.01, "HISS": 1.12, "HSE06, relaxed": 1.38}, "of_which_the_images'_correction_in_r²SCAN_eV": 0.1, "a_lower_form_one_hop_away": {"hop": "H moves among the metals", "barrier_in_r²SCAN_eV": 1.01, "formation_energy_eV": {"r²SCAN": 1.12, "HSE06": 1.01, "DD-PBE0": 0.61, "HISS": 0.68, "HSE06, relaxed": 0.96}}}, {"charge": "−1", "searched_as": "a hydroxyl beside two trapped electrons", "starting_structures": "93, of which 45 gave electrons to the conduction band, 15 went to another place or bonding and 1 trapped their charge elsewhere in the film", "hydrogen_is": "a hydroxyl", "hydrogen": [{"nearest_O_Å": 1.015, "next_O_Å": 1.55, "between_those_O_Å": 2.56, "nearest_O's_metals": "Ga at 1.88 Å (4 O), Ga at 2.06 Å (6 O), In at 2.57 Å (6 O)", "Bader_charge_e": 0.63}], "trapped_electrons": {"of_the_highest_filled_level": "In with 4 O has 25% (and gains 0.71 e)"}, "from_the_chosen_site_Å": 3.28, "film's_change": {"furthest_move": "O by 1.11 Å", "move_over_0.5_Å": "1 O", "bonds_broken": "1 In–O", "bonds_made": "1 In–O"}, "atoms_within_3.5_Å_xyz": "H 0.00 0.00 0.00; O -0.84 -0.40 -0.39; O 1.34 0.72 0.33; Ga -2.18 -0.14 0.90; Ga -0.36 -2.32 -0.95; O 1.49 -2.09 -0.34; Ga 1.48 2.02 -0.97; In -0.39 0.45 -2.78; Ga 2.56 -0.75 -1.09; O -1.32 -0.66 2.48; Ga 1.91 0.79 2.08; O -0.09 2.27 -1.89; O 2.07 0.68 -2.18; O -0.01 -1.60 -2.79; Zn 0.16 -2.11 2.45; O -0.79 -3.08 0.90; O 1.86 -0.98 2.61; In -0.59 2.92 1.73", "H's_wavenumbers_cm⁻¹": [2739, 1287, 1056], "trapped_electrons'_Kohn–Sham_level_eV": {"r²SCAN": 0.39, "HSE06": 0.13, "DD-PBE0": -0.56, "HISS": -0.02, "HSE06, relaxed": -0.37}, "formation_energy_eV": {"r²SCAN": 0.72, "HSE06": 0.65, "DD-PBE0": 0.35, "HISS": 0.68, "HSE06, relaxed": 0.53}, "of_which_the_images'_correction_in_r²SCAN_eV": 0.07, "to_add_for_a_free_energy_eV": {"for its H, against 0.05 bar of H₂": {"100 °C": 0.43}}, "relaxed_at_+1,_in_r²SCAN_at_the_lower_cutoff": {"over_the_form_given_at_+1_eV": 0.05, "film's_furthest_atom_from_its_first_place_Å": 0.23}}], "level_(+1/−1)_from_the_conduction_edge_eV": {"r²SCAN": 0.8, "HSE06": 0.69, "DD-PBE0": 0.35, "HISS": 0.57, "HSE06, relaxed": 0.61}, "that_level_with_each_form_at_−1_eV": {"searched as H⁻ on metal": {"r²SCAN": 1.19, "HSE06": 1.07, "DD-PBE0": 0.68, "HISS": 0.79, "HSE06, relaxed": 1.03}, "searched as a hydroxyl beside two trapped electrons": {"r²SCAN": 0.8, "HSE06": 0.69, "DD-PBE0": 0.35, "HISS": 0.57, "HSE06, relaxed": 0.61}}, "that_level_with_the_lower_forms_one_hop_away_eV": {"r²SCAN": 0.8, "HSE06": 0.69, "DD-PBE0": 0.35, "HISS": 0.57, "HSE06, relaxed": 0.61}, "stable_charge_at_the_conduction_edge,_before_any_hop": {"r²SCAN": "+1", "HSE06": "+1", "DD-PBE0": "+1", "HISS": "+1", "HSE06, relaxed": "+1"}, "those_methods_agree_on_it": true, "notes": ["In the first form at −1, the film doesn't go back once the defect is undone, but in r²SCAN stays 0.37 eV over where it began.", "In the second form at −1, in r²SCAN, HSE06 and HISS, the highest filled level lies over the conduction edge or within 0.3 eV of it, so in a larger cell the band may take its electrons."], "note_on_the_runs": "A run of rough relaxations has up to four, with the time of all and the steps of the longest.", "run_times": ["rough r²SCAN relaxations of a search, in our DFT code, 46 runs (168 to 169 atoms): 52 to 2,455 s each on 4 vCPUs (AMD EPYC, Intel Xeon).", "relaxations with a learned potential, and not DFT, 2 runs (169 atoms): 6 s each on one shared H100.", "rough r²SCAN relaxations of a search, in our DFT code, 12 runs (168 to 169 atoms): 52 to 291 s each on 8 vCPUs (AMD EPYC, Intel Xeon).", "r²SCAN relaxation and single point, in our DFT code, 4 runs (168 to 169 atoms): 239 to 563 s each on 8 vCPUs (AMD EPYC, Intel Xeon).", "single points in HSE06, DD-PBE0, HISS, with the search for lower states, in our DFT code, 3 runs (168 to 169 atoms): 38 to 46 s each on one H200.", "HSE06 relaxation and single point, in our DFT code, 2 runs (169 atoms): 22 to 27 s each on one H100.", "r²SCAN force constants by finite differences, in our DFT code, 3 runs (169 atoms): 201 to 875 s each on 8 vCPUs (AMD EPYC, Intel Xeon).", "HSE06 relaxation and single point, in our DFT code, 2 runs (168 to 169 atoms): 19 to 28 s each on one H200.", "the molecule H₂ in each method, in our DFT code (2 atoms): 114 s on 8 vCPUs (AMD EPYC).", "single points in HSE06, DD-PBE0, HISS, with the search for lower states, in our DFT code (169 atoms): 58 s on one H100.", "r²SCAN relaxation and single point, in our DFT code (168 atoms): 12 s on one H200.", "single points in r²SCAN, HSE06, DD-PBE0, HISS, with the search for lower states, in our DFT code (168 atoms): 130 s on one H100.", "single points in HSE06, with the search for lower states, in our DFT code (168 atoms): 35 s on one H200."]}